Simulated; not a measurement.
{"formula": "Sr3Al2SnSi", "space_group": "Immm", "property": "random alloy", "of": {"alloy": "Sr3Al2(Sn1-xSix)2", "x": 0.5}, "method": {"name": "r²SCAN on a special quasirandom cell of 56 atoms, at 0 K and without the entropy of mixing", "program": "The DFT code, and icet 4.0 for the arrangement", "known_error": "We have no test on such alloys, and in our tests on eight alloys of two metals, the mixing energy missed the measured or fitted one by 17 meV per atom on average, and by 48 in Cu–Au."}, "notes": ["Neither end member was found to have moments, and the cell was calculated without spin.", "The distances are means over each shared site's 2 nearest atoms.", "r²SCAN puts grey tin, the reference for Sn, about 0.1 eV per atom too far below white tin, the metal (against the real difference in Mehl et al., arXiv:2010.07168). So a metal's formation energy can be about 0.1 eV too high for each Sn atom, as our fit to measured intermetallics also finds, with a wide scatter. That changes its energy above the hull only where elemental Sn is a competing phase."], "structure": {"cell": {"a": 4.346, "b": 4.921, "c": 19.591}, "sites": [["Sr", "2a", 0, 0, 0], ["Sr", "4j", 0.5, 0, 0.1836], ["Al", "4i", 0, 0, 0.435], [{"Sn": 0.5, "Si": 0.5}, "4j", 0.5, 0, 0.3604]], "relaxed_in": "r²SCAN", "starting_structure": "one between the relaxed Sr3Al2Sn2 and Sr3Al2Si2, both begun in the structure of Sr3Al2Sn2, which is a measured one from the Crystallography Open Database"}, "values": {"mixing_energy_meV_per_atom": 7.8, "interaction_parameter_eV_per_shared_site": 0.11, "formation_energy_eV_per_atom": -0.542, "density_g_per_cm3": 3.67, "volume_Å3_per_atom": 29.93, "volume_above_vegards_law_percent": 0.1, "mean_nearest_neighbour_distances_Å": {"Al–Sn": 2.72, "Al–Si": 2.53}}, "ground_state": {"method": "r²SCAN", "program": "dft", "energy_above_hull_meV_per_atom": 8}, "notes_on_the_results": {"notes": ["The mixing energy takes the end members on the cell's own k-points, and would be 7.8 meV per atom with them on their usual meshes. In our tests on small cells of metals, the k-points left errors of up to 4 meV per atom in the mixing energy.", "The structure is the supercell's average, in Sr3Al2Sn2's symmetry, and the atoms lie up to 0.17 Å from its sites. A learned potential took the relaxation's first steps, and DFT finished it.", "The formation energy is relative to fcc Sr (ferromagnetic in r²SCAN, unlike the real metal; the moments lower that metal by about 8 meV per Sr atom), fcc Al, diamond Si and grey Sn."]}, "run_times": {"this_property": ["r²SCAN single point, 4 runs (7 atoms): from 10 s (48 k-points, spin-polarised) to 18 s (160 k-points, spin-polarised, light settings) on 4 vCPUs (AMD EPYC), summing to 53 s.", "r²SCAN relaxation (7 atoms, 160 k-points, 5 steps): 8 s on 16 vCPUs (AMD EPYC).", "r²SCAN single point with band energies (7 atoms, 200 k-points, bands at 220 k-points): 18 s on 16 vCPUs (AMD EPYC).", "r²SCAN single point with density of states (7 atoms, 144 k-points, 1,152-point k-mesh for the density of states): 9 s on 16 vCPUs (AMD EPYC).", "r²SCAN+SOC single point with density of states (7 atoms, 144 k-points, 1,152-point k-mesh for the density of states): 23 s on 16 vCPUs (AMD EPYC).", "The learned potential PET-MAD, first guess at the structure, which DFT may not use (7 atoms): 11 s on 4 vCPUs (Intel Xeon).", "r²SCAN single point, 6 runs (7 atoms): from 8 s (48 k-points, spin-polarised) to 64 s (512 k-points) on 4 vCPUs (AMD EPYC), summing to 2.5 min.", "r²SCAN single point (56 atoms, 4×4×4 k-mesh): 2.5 min on 16 vCPUs (AMD EPYC).", "r²SCAN relaxation, 2 runs (5 steps): 8 s (7 atoms, 200 k-points) and 1.8 min (56 atoms, 3×3×3 k-mesh) on 16 vCPUs (AMD EPYC).", "r²SCAN single point with band energies (7 atoms, 240 k-points, bands at 186 k-points): 9 s on 16 vCPUs (AMD EPYC).", "The learned potential PET-MAD, relaxations of the shaken end members, with the choice of their supercell (56 atoms): 25 s on 4 vCPUs (Intel Xeon).", "icet and the learned potential PET-MAD, search for a special quasirandom structure, and its relaxation to start DFT from (56 atoms): 28 s on 4 vCPUs (Intel Xeon).", "Together these used 1.8 vCPU-hours.", "Of these, the runs added for a random alloy's supercell (methods run: r²SCAN, a learned potential) used 98 vCPU-minutes.", "A calculation may also rest on runs that weren't added for it.", "Its runs, timed or not, include those on its pure end members."]}}